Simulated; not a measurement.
{"formula": "CuAu3", "space_group": "I4/mmm", "property": "Mössbauer parameters", "of": {"nucleus": "197Au"}, "method": {"name": "r²SCAN", "program": "dft", "known_error": "Those of linear gold(I) were 11 to 38% too small, and those of square-planar gold(III) up to 1.9 mm/s off, most of all where the measured one is near zero."}, "notes": ["Spin–orbit coupling is left out, which can move the gradients at and beside Au. In our tests it moved some heavy elements' by next to nothing, and Bi's in Bi₂Se₃ by over half."], "caution": "Some of these results are doubtful; see the notes after them.", "values": {"sites": {"Au1": {"isomer_shift_mm_per_s": null, "quadrupole_splitting_mm_per_s": -0.73, "Vzz_1e21_V_per_m2": -6.9, "asymmetry": 0, "Vzz_axis": "along c"}, "Au2": {"isomer_shift_mm_per_s": null, "quadrupole_splitting_mm_per_s": 0.41, "Vzz_1e21_V_per_m2": 3.87, "asymmetry": 0, "Vzz_axis": "along c"}}}, "structure": {"cell": {"a": 3.994, "c": 8.1}, "sites": [["Cu", "2a", 0, 0, 0], ["Au", "2b", 0, 0, 0.5], ["Au", "4d", 0, 0.5, 0.25]], "relaxed_in": "r²SCAN", "starting_structure": "a calculated one from the Alexandria database"}, "ground_state": {"method": "r²SCAN", "program": "dft", "energy_above_hull_meV_per_atom": 17, "magnetic_order": "none"}, "notes_on_the_results": {"notes": ["The parameters are for atoms at rest. Velocities are for the γ ray of 77.3 keV. The splitting has the sign of eQVzz, for the ground level's tabulated quadrupole moment Q of +547 mb (Stone, IAEA, INDC(NDS)-0833, 2021). A site's number counts its element's sites in the structure's order.", "At Au1 the isomer shift comes out as +0.25 mm/s.", "At Au2 the isomer shift comes out as +0.15 mm/s.", "At Au2, a coarser mesh of k-points changes the quadrupole splitting by 0.02 mm/s.", "By Löwdin's projections in the DFT code, Au1's d orbitals hold 9.78 electrons, and dxy + dx²−y² − (dxz + dyz)/2 − dz² is +0.01, with z along the axis of Vzz; Au2's d orbitals hold 9.76 electrons, and dxy + dx²−y² − (dxz + dyz)/2 − dz² is −0.01, with z along the axis of Vzz. These counts move charge from anions to cations, so they compare only between sites with like neighbours, and to about 0.03 electron. A positive imbalance makes Vzz more positive, but uneven p orbitals, which aren't counted, often outweigh it.", "The isomer shift is against a source in Pt, from the density at the nucleus by a straight line that is fitted to the measured shifts of 12 sites. It misses those by nearly a fifth of their range, so the shift isn't given as a value.", "The remaining notes are on the crystal's structure and ground state.", "Another structure of this formula, one from Alexandria in space group P4/mmm, lies 14 meV per atom below the crystal."]}, "run_times": {"this_property": ["r²SCAN single point with electric field gradients (4 atoms, 16,000 k-points): 2.7 min on 4 vCPUs (Intel Xeon).", "r²SCAN single point with electric field gradients on a coarser k-mesh as a check (4 atoms, 6,615 k-points): 29 s on 4 vCPUs (Intel Xeon).", "r²SCAN single point (4 atoms, 3,456 k-points): 44 s on 4 vCPUs (Intel Xeon).", "Together these used 16 vCPU-minutes."]}}